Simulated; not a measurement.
{"material": "amorphous Al₀.₉Zr₀.₁O₁.₁₃N₀.₂₈ on GaN", "family": "amorphous insulators on GaN and silicon carbide", "design": {"channel": "GaN", "host": "Al", "guest": "Zr", "share": 0.1, "nitrogen": 0.2}, "what": "one cell of amorphous Al₀.₉Zr₀.₁O₁.₁₃N₀.₂₈", "formula": "Al46Zr5N14O58", "method": "Quenched from the melt with the learned potential PET-MAD, which also gave the vibrations, and relaxed with its cell in r²SCAN (our DFT code). The gap with vibrations is from one snapshot, so its difference from the gap at rest is noisy. A gap is at Γ. It passes over one filled level for every 20 anions, and up to as many empty ones that are spread over fewer than ten atoms. The optical permittivity is from r²SCAN in VASP.", "check_against_measurements": {"summary": "Barriers for holes were compared with 18 photoemission values from three groups, mostly of simple oxides on GaN. A change of insulator within one group's values was 0.63 eV off, against 1.03 eV for predicting no change, but among the metal oxides alone it was hardly better than predicting no change. Barriers for electrons failed the same check (1.6 eV off, no better than no change), and oxynitrides, the interface's own dipole and the other properties are unchecked.", "properties": {"barrier for holes": {"bar": "missed, with an error in a change of 0.63 eV, where 0.5 was allowed and predicting no change gives 1.03", "least_change_taken_as_resolved": "0.65 eV"}}, "failed": {"barrier for electrons": "an error in a change of 1.63 eV, against a bar of 0.50 and 1.60 for predicting no change"}}, "known_limit": "Against 12 measured cases on GaN and SiC, ten of this method's conduction edges were within about 0.8 eV, as often high as low. MgO's was about 3 eV too low, and that of an oxide of Al and Ti 1.5 eV too high. So a change in the barrier for electrons between insulators was no better than predicting none.", "caveats": ["By our own rule, a cell is partly crystallised if its cations' strongest Bragg peak is over half a perfect crystal's. Glassy ones have 0.15 to 0.4 of it, and some lie between.", "The hybrid's gaps of these glasses can miss those of real films by about 2 eV either way. Silica's is 9.9 eV against a measured 8.9 (Afanas'ev and Stesmans, 2000), and MgO's barriers on GaN are 2.3 eV for holes and 0.1 for electrons, against a measured 1.2 and 2.8 (Supardan and colleagues, 2019)."], "quench_ps": 14.4, "partly_crystallised": false, "gap_ev": {"r2scan": 3.957, "hse06": 4.848, "dielectric_dependent_pbe0": 6.145, "dielectric_dependent_pbe0_with_vibrations": 5.863}, "cations": {"Al": {"anions_around": 4.435, "median_bond_angstrom": 1.834}, "Zr": {"anions_around": 6.0, "median_bond_angstrom": 2.166}}, "largest_force_left_ev_angstrom": 0.014, "structure_from_learned_potential": {"lattice_angstrom": [[11.292, 0.0, 0.0], [0.0, 11.292, 0.0], [0.0, 0.0, 11.292]], "sites_fractional": [["O", 0.3068, 0.2309, 0.6932], ["Zr", 0.2954, 0.8331, 0.2821], ["O", 0.1401, 0.7621, 0.2014], ["Al", 0.3751, 0.0935, 0.6391], ["Al", 0.5047, 0.3278, 0.2406], ["Al", 0.5933, 0.8674, 0.9091], ["Al", 0.3485, 0.5975, 0.6954], ["O", 0.8157, 0.6268, 0.3283], ["N", 0.4393, 0.18, 0.5127], ["O", 0.0713, 0.3324, 0.7384], ["Al", 0.5587, 0.4599, 0.0382], ["Al", 0.8776, 0.6931, 0.7147], ["Al", 0.9735, 0.8685, 0.5268], ["Al", 0.0163, 0.5513, 0.0419], ["O", 0.4715, 0.9956, 0.6979], ["O", 0.0311, 0.6355, 0.7466], ["Al", 0.816, 0.4211, 0.929], ["O", 0.6738, 0.0895, 0.5788], ["Al", 0.5349, 0.4769, 0.4832], ["O", 0.0028, 0.9218, 0.6776], ["O", 0.3688, 0.2634, 0.2845], ["Al", 0.1833, 0.7678, 0.0456], ["Al", 0.8317, 0.1299, 0.5637], ["Zr", 0.834, 0.7231, 0.9906], ["Al", 0.0495, 0.7635, 0.8495], ["Al", 0.4058, 0.1317, 0.3586], ["Al", 0.7071, 0.9619, 0.1305], ["Al", 0.2353, 0.3411, 0.2973], ["O", 0.6349, 0.7973, 0.3179], ["O", 0.6178, 0.8327, 0.5786], ["O", 0.4314, 0.8844, 0.8928], ["O", 0.4202, 0.4237, 0.1202], ["Al", 0.092, 0.0121, 0.9302], ["O", 0.1285, 0.1193, 0.5314], ["O", 0.7772, 0.3162, 0.6634], ["N", 0.5643, 0.8975, 0.0825], ["O", 0.1328, 0.8797, 0.4872], ["Al", 0.4145, 0.952, 0.038], ["O", 0.8982, 0.4544, 0.7947], ["O", 0.566, 0.1823, 0.3142], ["N", 0.7308, 0.6123, 0.7192], ["O", 0.1898, 0.2739, 0.1592], ["Al", 0.2616, 0.1867, 0.0496], ["Al", 0.1098, 0.034, 0.6689], ["Al", 0.2043, 0.5198, 0.4534], ["Al", 0.9092, 0.6092, 0.4573], ["O", 0.6474, 0.7176, 0.9229], ["Al", 0.5699, 0.7534, 0.1696], ["O", 0.6396, 0.3608, 0.485], ["O", 0.9153, 0.8394, 0.3631], ["O", 0.7681, 0.1998, 0.4224], ["O", 0.3023, 0.7605, 0.691], ["O", 0.7263, 0.1073, 0.0683], ["O", 0.265, 0.6007, 0.5654], ["Al", 0.5964, 0.5887, 0.8469], ["O", 0.2588, 0.9907, 0.6756], ["Al", 0.0875, 0.2661, 0.4888], ["Al", 0.1933, 0.25, 0.797], ["Al", 0.0667, 0.1735, 0.1891], ["O", 0.493, 0.462, 0.3337], ["O", 0.0513, 0.5118, 0.186], ["O", 0.6645, 0.4529, 0.9106], ["N", 0.8511, 0.5293, 0.0451], ["O", 0.9409, 0.2675, 0.5347], ["O", 0.8408, 0.4934, 0.534], ["Al", 0.7889, 0.4695, 0.6795], ["O", 0.8888, 0.1159, 0.7132], ["O", 0.3025, 0.8666, 0.1035], ["O", 0.9063, 0.7279, 0.562], ["N", 0.7888, 0.8174, 0.1328], ["O", 0.2623, 0.5043, 0.2885], ["O", 0.8408, 0.3839, 0.3138], ["Al", 0.3522, 0.3145, 0.5659], ["O", 0.0667, 0.2911, 0.3263], ["N", 0.6479, 0.3508, 0.1541], ["O", 0.9186, 0.2041, 0.1417], ["Al", 0.2636, 0.761, 0.5313], ["Al", 0.6155, 0.6865, 0.6368], ["O", 0.3847, 0.1009, 0.049], ["O", 0.4989, 0.6389, 0.7294], ["Al", 0.6184, 0.9721, 0.6704], ["O", 0.3949, 0.8166, 0.4564], ["O", 0.4329, 0.4442, 0.5958], ["N", 0.0471, 0.5448, 0.4054], ["O", 0.932, 0.0247, 0.9327], ["Zr", 0.7486, 0.2124, 0.2327], ["Al", 0.3134, 0.8844, 0.7854], ["Al", 0.0742, 0.4881, 0.7915], ["O", 0.2488, 0.5139, 0.7878], ["Al", 0.8589, 0.9638, 0.7971], ["Al", 0.1593, 0.0187, 0.4113], ["Al", 0.793, 0.7776, 0.2889], ["Al", 0.6052, 0.1981, 0.48], ["N", 0.6949, 0.9502, 0.8092], ["O", 0.2607, 0.6247, 0.0467], ["N", 0.8896, 0.8024, 0.8309], ["Al", 0.544, 0.7787, 0.4448], ["Al", 0.9097, 0.2724, 0.7493], ["O", 0.5746, 0.628, 0.4958], ["N", 0.0267, 0.7047, 0.0012], ["Al", 0.4184, 0.5531, 0.2252], ["N", 0.2231, 0.3561, 0.4741], ["N", 0.2986, 0.0148, 0.3345], ["O", 0.1189, 0.1123, 0.8086], ["Zr", 0.2928, 0.4786, 0.9626], ["O", 0.7732, 0.0243, 0.2651], ["Al", 0.9051, 0.9931, 0.3378], ["Al", 0.1303, 0.6246, 0.2752], ["O", 0.2208, 0.6974, 0.3864], ["O", 0.4283, 0.7109, 0.2415], ["O", 0.9031, 0.0104, 0.4925], ["Al", 0.992, 0.4281, 0.3039], ["O", 0.4644, 0.5216, 0.9215], ["O", 0.0453, 0.0556, 0.2997], ["Al", 0.8614, 0.1464, 0.0023], ["Al", 0.805, 0.3479, 0.4802], ["Zr", 0.7443, 0.5116, 0.1965], ["O", 0.8611, 0.27, 0.9078], ["N", 0.594, 0.5912, 0.1414], ["O", 0.0957, 0.4633, 0.9446], ["O", 0.2626, 0.2891, 0.9299], ["O", 0.1282, 0.0955, 0.0562], ["N", 0.1705, 0.8698, 0.8927]]}, "structure_after_r2scan": {"lattice_angstrom": [[11.014, -0.205, 0.187], [-0.205, 11.234, -0.019], [0.187, -0.019, 11.61]], "sites_fractional": [["O", 0.3088, 0.2357, 0.6894], ["Zr", 0.2984, 0.8327, 0.2809], ["O", 0.1397, 0.7582, 0.2066], ["Al", 0.3633, 0.0936, 0.635], ["Al", 0.5058, 0.3259, 0.2368], ["Al", 0.5931, 0.8628, 0.9083], ["Al", 0.3398, 0.6157, 0.697], ["O", 0.8154, 0.6242, 0.3298], ["N", 0.4351, 0.1744, 0.5089], ["O", 0.0807, 0.3398, 0.7426], ["Al", 0.561, 0.4596, 0.0357], ["Al", 0.8821, 0.6826, 0.7182], ["Al", 0.9617, 0.8709, 0.5334], ["Al", 0.0207, 0.5525, 0.0468], ["O", 0.4563, 0.9941, 0.6986], ["O", 0.0389, 0.6377, 0.752], ["Al", 0.8178, 0.4185, 0.9293], ["O", 0.6708, 0.0954, 0.5862], ["Al", 0.542, 0.4763, 0.4762], ["O", 0.9825, 0.923, 0.6835], ["O", 0.3681, 0.2612, 0.2881], ["Al", 0.1822, 0.7722, 0.0504], ["Al", 0.8344, 0.1454, 0.5746], ["Zr", 0.8284, 0.7117, 0.9977], ["Al", 0.0517, 0.7613, 0.8582], ["Al", 0.4044, 0.1301, 0.3585], ["Al", 0.7101, 0.9583, 0.1316], ["Al", 0.2379, 0.3435, 0.2931], ["O", 0.6329, 0.7983, 0.3193], ["O", 0.6167, 0.8339, 0.5813], ["O", 0.432, 0.8863, 0.8917], ["O", 0.4212, 0.4216, 0.1221], ["Al", 0.0946, 0.0122, 0.9313], ["O", 0.1248, 0.1222, 0.5281], ["O", 0.7825, 0.3006, 0.6713], ["N", 0.566, 0.8952, 0.0774], ["O", 0.1239, 0.8772, 0.4907], ["Al", 0.4169, 0.9543, 0.0337], ["O", 0.8962, 0.4529, 0.7914], ["O", 0.5657, 0.1786, 0.3112], ["N", 0.7265, 0.602, 0.7165], ["O", 0.1975, 0.2746, 0.1552], ["Al", 0.2665, 0.1887, 0.0449], ["Al", 0.0829, 0.0541, 0.6759], ["Al", 0.2065, 0.5241, 0.4537], ["Al", 0.9066, 0.607, 0.4572], ["O", 0.646, 0.7141, 0.9219], ["Al", 0.5787, 0.7542, 0.1664], ["O", 0.642, 0.356, 0.483], ["O", 0.9029, 0.8456, 0.3742], ["O", 0.7667, 0.193, 0.4157], ["O", 0.3015, 0.7726, 0.6857], ["O", 0.7288, 0.1036, 0.071], ["O", 0.2576, 0.6047, 0.5701], ["Al", 0.5969, 0.586, 0.8411], ["O", 0.2373, 0.9977, 0.6751], ["Al", 0.0888, 0.2657, 0.4788], ["Al", 0.2001, 0.2556, 0.7992], ["Al", 0.0698, 0.17, 0.1897], ["O", 0.5062, 0.462, 0.3288], ["O", 0.0541, 0.5112, 0.1854], ["O", 0.666, 0.4513, 0.9095], ["N", 0.8518, 0.523, 0.047], ["O", 0.9384, 0.2772, 0.5168], ["O", 0.8333, 0.4882, 0.5324], ["Al", 0.7841, 0.4565, 0.6765], ["O", 0.9305, 0.1344, 0.6995], ["O", 0.3018, 0.8712, 0.1063], ["O", 0.9065, 0.7211, 0.5668], ["N", 0.7811, 0.8083, 0.138], ["O", 0.268, 0.5065, 0.2861], ["O", 0.8398, 0.3803, 0.3069], ["Al", 0.3512, 0.3146, 0.5594], ["O", 0.0716, 0.291, 0.3202], ["N", 0.6509, 0.3471, 0.1494], ["O", 0.9238, 0.2032, 0.1384], ["Al", 0.2582, 0.7671, 0.5309], ["Al", 0.6171, 0.6843, 0.6353], ["O", 0.3913, 0.1046, 0.0415], ["O", 0.4954, 0.6412, 0.7311], ["Al", 0.6116, 0.9728, 0.6722], ["O", 0.3967, 0.821, 0.4549], ["O", 0.4365, 0.4435, 0.5847], ["N", 0.0457, 0.5403, 0.4029], ["O", 0.9286, 0.0193, 0.929], ["Zr", 0.7474, 0.2085, 0.2298], ["Al", 0.3173, 0.8991, 0.7781], ["Al", 0.0826, 0.493, 0.795], ["O", 0.2531, 0.5229, 0.7948], ["Al", 0.8584, 0.9406, 0.8022], ["Al", 0.1532, 0.0161, 0.4143], ["Al", 0.7925, 0.7753, 0.2918], ["Al", 0.6052, 0.1926, 0.4788], ["N", 0.693, 0.9459, 0.802], ["O", 0.2552, 0.628, 0.0442], ["N", 0.8864, 0.7855, 0.8395], ["Al", 0.5467, 0.7807, 0.4491], ["Al", 0.9191, 0.2808, 0.7575], ["O", 0.5794, 0.6301, 0.4954], ["N", 0.0247, 0.7074, 0.0077], ["Al", 0.4294, 0.5525, 0.2241], ["N", 0.2261, 0.3599, 0.4684], ["N", 0.2954, 0.0106, 0.3338], ["O", 0.1223, 0.1184, 0.8192], ["Zr", 0.2917, 0.4817, 0.9662], ["O", 0.7709, 0.0212, 0.2632], ["Al", 0.8922, 0.0013, 0.3529], ["Al", 0.1344, 0.6211, 0.2775], ["O", 0.2229, 0.6954, 0.3887], ["O", 0.43, 0.7106, 0.2354], ["O", 0.8935, 0.0149, 0.5032], ["Al", 0.9951, 0.425, 0.3003], ["O", 0.4666, 0.5221, 0.925], ["O", 0.0397, 0.0582, 0.3058], ["Al", 0.8675, 0.145, 0.0021], ["Al", 0.8063, 0.347, 0.4626], ["Zr", 0.743, 0.508, 0.1976], ["O", 0.8656, 0.2684, 0.9101], ["N", 0.5973, 0.5901, 0.139], ["O", 0.0912, 0.4639, 0.9446], ["O", 0.2682, 0.2924, 0.929], ["O", 0.1286, 0.0917, 0.0581], ["N", 0.1733, 0.8731, 0.8947]]}, "run_times": ["r²SCAN and HSE06 on the channel's crystal in our DFT code (4 atoms): 11 s on 16 vCPUs (Intel Xeon).", "melt, quench and vibrations of the glass with PET-MAD, 6 runs (123 atoms): 1,452 to 2,868 s each on 4 vCPUs (AMD EPYC, Intel Xeon).", "r²SCAN relaxation of the glass in our DFT code, 6 runs (123 atoms): 143 to 448 s each on 16 vCPUs (AMD EPYC, Intel Xeon).", "levels of the glass in our DFT code, once with HSE06 and twice with dielectric-dependent PBE0, 6 runs (123 atoms): 158 to 233 s each on 16 vCPUs (AMD EPYC, Intel Xeon).", "melt and quench of the insulator on the channel with PET-MAD, 10 runs (306 atoms): 778 to 1,897 s each on 16 vCPUs (AMD EPYC, Intel Xeon).", "r²SCAN relaxation of the stack in our DFT code, 10 runs (396 atoms): 290 to 830 s each on 16 vCPUs (AMD EPYC)."]}